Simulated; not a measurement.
{"step": "Rh(CH2CHCH2)(CO)* → Rh(CO)* + CH2CHCH2*", "face": "MnP-type RhSi(011)", "about": "Part of a network of reactions for the thermal atomic layer deposition of RhSi on itself. The slab was cut from the crystal at rev-vdW-DF2's lattice (a = 5.570, b = 3.107, c = 6.393 Å), and is 7.0 Å thick, with its lowest 50% of atoms held and Si outermost. In rev-vdW-DF2 it had the lowest surface energy of 38 endings of 9 low-index faces that aren't polar, each in its smallest cell, at chemical potentials midway between those of the film's equilibria with its two neighbouring solids. In rev-vdW-DF2's tests of this slab with Cl, CO and an adatom, a finer k-mesh than the energies' moved an energy of adsorption by up to 0.02 eV (1.2%), and more held layers by 0.05 eV (3.8%), where the percentages are of those energies' mean size. The film is taken to be this form of the crystal, though it may grow in another, or be amorphous.", "method": "Plane-wave PAW DFT in our DFT code. rev-vdW-DF2 made the structures and vibrations, from starts that learned potentials proposed, and r²SCAN+rVV10, optB88-vdW and RPBE are single points on those structures. optB88-vdW is close kin to rev-vdW-DF2, so their agreement shows little, and RPBE has no dispersion, so it binds large fragments too weakly. A star marks what is adsorbed. Each fragment is alone in its cell on a clean face, where a film that grows is crowded and rough. Energies are electronic, with no zero-point energy unless they say so. The slab is Rh48Si48, with its lowest 48 atoms held, in a cell of 1.58 nm² by 25 Å, with a dipole correction. Its k-mesh is 2×2 shifted for structures and 2×2 shifted for energies, which are extrapolated from a Gaussian smearing of 0.2 eV. Each energy had a search for lower electronic states. rev-vdW-DF2's also tested for a magnet, and the other methods have spin only where it found one. Wavenumbers are with the slab held still, so by the reduced mass the stretch of a bond to one of its atoms is too low, by up to about half where that atom is much the lighter. Reactants and products are each at their lowest found, and apart, from runs that aren't among those timed here. Atoms count as bonded within 1.22 times the sum of their covalent radii plus 0.1 Å, and hollows of different stacking aren't told apart.", "search": "The learned potential PET-MAD began 32 scans, and refined the lowest, which it also tried at 24 other places. Another learned potential climbed from 32 copies of the lowest tops. DFT tried 2 of the lowest paths, and a lower one may exist. Moves between sites and conformers are taken to be faster than the step. One calculator jumped between all these structures, which is the likely cause of any warning on its trajectory's energy.", "known_errors": ["Against 15 barriers of small molecules on Ru, Rh, Ir and NiAl, derived from measurements (three are those of functionals that match molecular beams, one of them RPBE), the mean absolute error was 0.41 eV (46% of the mean size) in rev-vdW-DF2, 0.50 (55%) in r²SCAN+rVV10, 0.35 (39%) in optB88-vdW and 0.16 (18%) in RPBE. On average rev-vdW-DF2 put the 7 from the gas 0.56 eV (77%) too low, the 5 splittings on the surface 0.29 eV (31%) too low and the 3 recombinations 0.28 eV (22%) too high. In rev-vdW-DF2, 29 differences between them of over 0.2 eV (0.87 on average) were 58% off, and 86% had the right sign. So rev-vdW-DF2 missed our pass mark (0.2 eV and 25%, with differences under 50% off and 85% right in sign). RPBE met it. Trends between faces are barely tested. No measured case had a halogen, a precursor or a large ligand, or was on Mo or a silicide.", "In all 26 whole reactions that were checked against tabulated enthalpies (of metal halides, carbonyls and RuO₄), all four methods put the way from the gaseous precursor to the film too far uphill, by a mean 1.6 to 1.9 eV a molecule (47% to 57% of the mean size). Their spread doesn't show this error, and how it's shared among the steps is unknown.", "A random 162 steps were searched again on PET-MAD alone, about three times as hard and from another seed. In rev-vdW-DF2 its top was over 0.1 eV lower (about 14% of a typical barrier) in 24, and that much higher in 11. Only 10 of the lower ones were converged saddles that lead to the products, and those were at most 0.5 eV lower.", "As a test of the program alone, VASP made r²SCAN+rVV10 single points on the same structures for 1099 steps of smaller fragments without spin. Its barriers differed from our DFT code's by a mean 0.004 eV (0.6% of their mean size), and by at most 0.03."], "outcome": "On the lowest proposed path DFT couldn't converge this step's saddle, so the barrier is only an estimate, which may be too high or too low. The top is no stationary point: DFT relaxed it with its reacting coordinates held where PET-MAD's path was highest, and with springs on any other bond within the adsorbate that was about to part. ", "reaction_energy_eV": {"rev-vdW-DF2": 0.32, "r²SCAN+rVV10": 0.36, "optB88-vdW": 0.31, "RPBE": 0.2, "range": "0.16 eV, 54% of their mean size (0.05 eV without RPBE)", "signs": "agree"}, "in_rev-vdW-DF2": {"apart": {"Rh(CH2CHCH2)(CO)*": "Rh to 4 Rh and 2 Si; C to 1 Si", "Rh(CO)*": "Rh to 4 Rh and 2 Si", "CH2CHCH2*": "C to 1 Si (×2)"}, "at_the_top": {"bonds_to_the_slab_Å": {"Rh1–Si(s)": [2.28, 2.46], "Rh1–Rh(s)": [2.72, 2.78, 2.94, 2.98], "C7–Si(s)": [1.98]}, "own_bonds_Å": {"C2–C5": 1.37, "C5–C7": 1.46, "Rh1–C10": 1.86, "C10–O11": 1.16}, "bader_charge_e": -0.99, "bader_charges_e": {"Rh1": -0.27, "C2": -0.14, "C5": -0.01, "C7": -0.55, "C10": 0.92, "O11": -1.12}, "work_function_eV": {"clean": 4.84, "with_it": 4.68}, "d_band_centre_of_the_bonded_atoms_when_clean_eV": -2.07, "largest_move_of_a_slab_atom_Å": 0.25, "wavenumbers_cm-1": "44i 55 60 98 118 122 145 162 172 266 365 392 414 447 477 695 735 837 926 965 999 1023 1178 1270 1371 1415 1537 1961 2955 3013 3015 3034 3112", "structure_Å": "Rh1 0.00 0.00 0.97; C2 2.24 -2.34 2.67; H3 3.23 -2.07 3.03; H4 1.48 -1.55 2.68; C5 1.87 -3.65 2.57; H6 2.65 -4.41 2.65; C7 0.54 -4.13 2.20; H8 0.31 -5.12 2.63; H9 -0.27 -3.42 2.41; C10 0.93 1.11 2.13; O11 1.46 1.85 2.85; Si(s) 0.09 -0.01 -1.49; Rh(s) 0.23 2.34 -0.80; Rh(s) 0.77 -2.22 -0.87; Rh(s) -1.89 -1.21 -0.58; Rh(s) 2.34 0.38 -0.48; Si(s) -1.80 1.18 0.21; Si(s) 0.51 -4.42 0.24"}}, "run_times": ["a search for a fragment's poses with the learned potential PET-MAD (107 atoms): 766 s on 16 vCPUs (AMD EPYC).", "a search for a step's saddles with the learned potential PET-MAD (107 atoms): 1,254 s on 16 vCPUs (AMD EPYC).", "rev-vdW-DF2 search for a saddle and its ends in our DFT code, with the learned potential PET-MAD choosing the steps, 2 runs (107 atoms): 995 to 1,832 s each on 16 vCPUs (AMD EPYC).", "rev-vdW-DF2 relaxation of a slab in our DFT code (96 atoms): 34 s on 16 vCPUs (AMD EPYC).", "rev-vdW-DF2 single point on a slab in our DFT code, with a search for lower electronic states, 3 runs (96 to 107 atoms): 30 to 278 s each on 16 vCPUs (AMD EPYC).", "r²SCAN+rVV10 single point on a slab in our DFT code, with a search for lower electronic states, 2 runs (96 to 107 atoms): 138 to 220 s each on 16 vCPUs (AMD EPYC).", "optB88-vdW single point on a slab in our DFT code, with a search for lower electronic states, 2 runs (96 to 107 atoms): 26 to 45 s each on 16 vCPUs (AMD EPYC).", "RPBE single point on a slab in our DFT code, with a search for lower electronic states, 2 runs (96 to 107 atoms): 19 to 32 s each on 16 vCPUs (AMD EPYC).", "searches for saddles and their ends with a learned potential, and not DFT (107 atoms): 32 s on one shared H100.", "rev-vdW-DF2 force constants of an adsorbate by finite differences in our DFT code, 2 runs (107 atoms): 670 to 1,796 s each on 16 vCPUs (AMD EPYC, Intel Xeon)."]}